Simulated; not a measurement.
{"formula": "Fe2Pd4Pt3", "space_group": "C2/m", "property": "plasma frequency and Fermi velocity", "method": {"name": "r²SCAN", "program": "The DFT code and BoltzTraP2 26.3.1", "known_error": "In our tests on 28 metals, its plasma frequencies missed the measured ones by 13% in the median and were mostly too high, most of all in the magnets Fe and FeSn, at 1.7 and 2.6 times the measured."}, "notes": ["BoltzTraP2 interpolated the bands from 9419 irreducible k-points. The sums over the Fermi surface are at 300 K, without spin–orbit coupling. The plasma frequency is Drude's, unscreened. All electrons are taken to have one mean free path λ, which isn't calculated. Correlations that make electrons heavier are left out.", "These are the figures of the magnetic order that is given, and can change much with that order.", "The remaining notes are on the crystal's structure and ground state.", "r²SCAN puts the magnetic metals Cr, Fe and Co too low in energy beside many of their compounds, so one that has been made can seem unstable, most of all where that element is among its competing phases.", "r²SCAN can give a metal moments that are too large, or that the real one lacks, and can choose the wrong order."], "values": {"plasma_frequency_eV": 3.99, "rms_fermi_velocity_1e5_m_per_s": 3.3, "resistivity_times_mean_free_path_1e-16_ohm_m2": 14.1, "lowest_plasma_frequency_eV": 3.67, "highest_plasma_frequency_eV": 4.41, "resistivity_times_mean_free_path_along_best_axis_1e-16_ohm_m2": 12.7, "resistivity_times_mean_free_path_along_worst_axis_1e-16_ohm_m2": 15.0, "spin_polarisation_of_current_percent": 47}, "structure": {"cell": {"a": 8.696, "b": 3.901, "c": 8.19, "beta": 109.09}, "sites": [["Fe", "4i", 0.332, 0, 0.7756], ["Pd", "4i", 0.0034, 0, 0.6703], ["Pd", "4i", 0.3342, 0, 0.1073], ["Pt", "2a", 0, 0, 0], ["Pt", "4i", 0.3302, 0, 0.4441]], "relaxed_in": "r²SCAN", "starting_structure": "a calculated one from the Alexandria database"}, "ground_state": {"method": "r²SCAN", "program": "dft", "energy_above_hull_meV_per_atom": 35, "magnetic_order": "ferromagnetic"}, "notes_on_the_results": {"notes": ["The plasma frequency is 4.41 eV at 7° from c, 3.86 at 7° from the normal to the bc plane and 3.67 along b, with a root mean square of 3.99.", "The resistivity times λ is 12.7 × 10⁻¹⁶ Ω m² at 10° from [10−1], 14.6 along b and 15.0 at 6° from [101], with a harmonic mean of 14.1.", "The mean plasma frequency is 3.42 eV for the majority spin and 2.06 eV for the minority spin, which add in squares. In these sums the two spins have 0.13 and 0.69 states per eV and atom, with root-mean-square velocities of 7.02 and 1.86 × 10⁵ m/s. With one relaxation time, the current's spin polarisation is 47%, in favour of the majority spin."]}, "run_times": {"this_property": ["r²SCAN single point with band energies, 42 runs (9 atoms, 675 k-points, spin-polarised): from 28 s (bands at 388 k-points) to 45 s (bands at 320 k-points) on 16 vCPUs (AMD EPYC), summing to 24 min.", "BoltzTraP2, band interpolation and Boltzmann transport, 3 runs (9 atoms): from 21 s (16 bands, 164 irreducible k-points) to 25 s (15 bands, 448 irreducible k-points) on 4 vCPUs (AMD EPYC), summing to 70 s.", "BoltzTraP2, band interpolation and Boltzmann transport, 2 runs (9 atoms, 16 bands): 58 s (3,494 irreducible k-points) and 8.9 min (9,419 irreducible k-points) on 32 vCPUs (AMD EPYC).", "Together these used 12 vCPU-hours."]}}